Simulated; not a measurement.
{"formula": "PdSnF6", "space_group": "P-31c", "property": "magnetic ground state among collinear orders", "method": {"name": "r²SCAN", "program": "dft", "known_error": "On insulators without a U in our tests, it told rightly whether a magnet has a net moment or is an antiferromagnet in 124 of 135, missed measured ordered moments by 0.4 μB on average, and gave an order to 9 of 22 that really have none. Its competing phases and elements may have used one too. Put on one zero, their energies agreed within 0.13 meV per atom in nine of ten, but about one magnetic run in fifty ended in another state."}, "notes": ["The moments are spins alone, and a site's is that within a sphere whose radius is about 0.4 of its atom's shortest bond.", "The values with spin–orbit coupling rest on a further run, with no atom moved and the spins started along c. All the others leave it out."], "caution": "Some of these results are doubtful; see the notes after them.", "structure": {"cell": {"a": 5.083, "c": 9.83}, "sites": [["Pd", "2c", "1/3", "2/3", 0.25], ["Sn", "2b", 0, 0, 0], ["F", "12i", -0.0005, 0.3159, 0.1173]], "relaxed_in": "r²SCAN", "starting_structure": "a calculated one from the Alexandria database"}, "values": {"magnetic_order": "antiferromagnetic", "kind_of_order_is_decided_in_this_method": true, "net_moment_μB_per_formula_unit": 0.0, "site_moments_μB": {"Pd": [1.46, -1.46], "F": [0.05, -0.05]}, "with_spin_orbit": {"sizes_of_spin_moments_μB": {"Pd": 1.45}}, "without_it_on_the_same_k_points": {"sizes_of_spin_moments_μB": {"Pd": 1.46}}, "list_of_orders": [{"order": "the ground state's order (spins opposed in none of the Pd–Pd pairs at 5.08 Å and all at 5.72 Å)", "energy_meV_per_magnetic_atom": -5.3}, {"order": "spins opposed in 2/3 of the Pd–Pd pairs at 5.08 Å and 2/3 at 5.72 Å", "energy_meV_per_magnetic_atom": -4.4}, {"order": "spins opposed in 2/3 of the Pd–Pd pairs at 5.08 Å and half at 5.72 Å", "energy_meV_per_magnetic_atom": -3.4}, {"order": "spins opposed in none of the Pd–Pd pairs at 5.08 Å and half at 5.72 Å", "energy_meV_per_magnetic_atom": -2.7}, {"order": "parallel spins", "energy_meV_per_magnetic_atom": 0}]}, "ground_state": {"method": "r²SCAN", "program": "dft", "energy_above_hull_meV_per_atom": 6}, "notes_on_the_results": {"notes": ["By their coarse meshes of k-points, the list's energies can be several meV off.", "The crystal lies 6 meV per atom above another structure of this formula, one built by analogy with a form of NiSnF₆, in space group R-3.", "Spins are parallel out to 5.08 Å, and opposed in all of the Pd–Pd pairs at 5.72 Å and in all at 7.66 Å. The spins form alternating (001) layers, 4.9 Å apart.", "This is the lowest state found from seven collinear starts. The list's distances and energies, per Pd, are from rougher runs with fewer k-points, on the structure relaxed from parallel spins. With the full k-points, and relaxed only where that promised a gain, this state lies 5.3 meV per Pd below parallel spins. Relaxing this order promised next to no gain, so its structure is the one to which the parallel start relaxed. The list leaves out further states, from −2.5 up.", "Without a U, the gap in r²SCAN of a compound with moments on an open d shell can be several times too narrow."]}}